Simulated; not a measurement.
{"formula": "CaY2ScBi4", "space_group": "P2/m", "property": "optical response and colour of a metal", "method": {"name": "r²SCAN+rVV10", "program": "dft", "known_error": "In our tests on 21 metals, its reflectance near 633 nm missed the measured one by 4 percentage points in the median, but by 19 to 28 in copper, TiN and AuAl₂, and in an earlier test by 38 in VN."}, "notes": ["The spectrum is that of independent particles, without local fields or spin–orbit coupling. The free electrons' damping isn't calculated, but taken as 0.1 eV. The transitions between bands are smeared by 0.1 eV, and their lifetimes, which would smooth peaks and dips, are left out.", "A reflectance is a flat surface's at normal incidence, and the colour is that of its mirror reflection in daylight. They and ε are means over polarisations. The film is free-standing and has that mean ε, and the sunlight is AM1.5G. The sphere is far smaller than the wavelength, and a value for a range is a mean over photon energy. The dip is the lowest clear local minimum from 390 to 750 nm, and its place is only rough.", "The lowest plasmon is taken as the first energy at which ε₁ rises through zero with an ε₂ under 2, or under 5 if that zero is sharp. The strongest peak of energy loss can lie far higher. Over 8 eV ε₁ often grazes zero, so the plasmon can be many eV wide, and another zero could have counted. Its energy hasn't been tested against measurement."], "structure": {"cell": {"a": 7.621, "b": 4.402, "c": 7.705, "beta": 109.23}, "sites": [["Ca", "1a", 0, 0, 0], ["Y", "1e", 0.5, 0.5, 0], ["Y", "1g", 0.5, 0, 0.5], ["Sc", "1f", 0, 0.5, 0.5], ["Bi", "2m", 0.2412, 0, 0.7383], ["Bi", "2n", 0.2485, 0.5, 0.2594]], "relaxed_in": "r²SCAN+rVV10", "starting_structure": "a calculated one from the Alexandria database"}, "values": {"unscreened_plasma_energy_of_free_electrons_eV": 2.92, "least_unscreened_plasma_energy_over_polarisations_eV": 2.69, "polarisation_of_plasmon_and_onset": "in the direction in which the crystal conducts best", "lowest_plasmon_eV": 13.69, "interband_onset_eV": null, "reflectance_percent": {"450 nm": 40, "550 nm": 35, "633 nm": 38, "650 nm": 38}, "permittivity_at_633_nm": {"ε1": 4.9, "ε2": 11}, "dip_in_reflectance": {"wavelength_nm": 550, "reflectance_percent": 35}, "interband_ε2": {"0.5 eV": 2.7, "0.75 eV": 18, "1 eV": 19, "1.25 eV": 17, "1.5 eV": 12, "2 eV": 10, "3 eV": 11, "5 eV": 9.5}, "colour_CIELAB": {"L*": 67, "a*": 3, "b*": -4, "C*": 5}, "sunlight_absorbed_by_an_opaque_piece_percent": 58, "daylight_through_a_10_nm_film_percent": 41, "width_of_hyperbolic_range_eV": 0.0, "absorption_of_a_small_sphere_in_water_um2_per_um3": {"400 to 700 nm": 14, "700 to 1350 nm": 7.6}, "mean_interband_ε2_from_800_to_2500_nm": 15}, "ground_state": {"method": "r²SCAN+rVV10", "program": "dft", "energy_above_hull_meV_per_atom": 50, "magnetic_order": "none"}, "notes_on_the_results": {"notes": ["The free electrons' plasma energy is 2.92 eV (3.1 along b, 3.0 at 6° from a and 2.7 nearly perpendicular to the ab plane). The plasmon is given for light polarised in the direction in which the crystal conducts best. That polarisation's ε₁ first rises through zero at 0.57 eV, but with an ε₂ of 9.0 that is too damped to count as a plasmon. The lowest zero that is sharp, or has little loss, is the plasmon at 13.69 eV.", "Up to 8 eV, the mean ε₂ of the transitions between bands has local peaks of 20 at 1.0 eV and 12 at 2.7 eV. For light polarised in the direction in which the crystal conducts best, the ε₂ of the transitions between bands is already over 1 at 0.3 eV, the lowest energy that is looked at, so no onset is given. A clear window, in which it stays under 1 just above the plasmon, is looked for only where the plasmon lies under 5 eV.", "At 633 nm, depending on the polarisation, the reflectance runs from 35 to 40%, a contrast of 5 points.", "The absorption of a small sphere of it in water has no strong, clear peak between 0.5 and 5 eV, but rises to 51 μm² per μm³ by 5 eV. The sphere's plasmon needs ε₁ near −3.5 and a small ε₂.", "From 4.81 eV to 5.09 eV, ε₁ is negative for one polarisation and positive for another, and that is the widest of several such stretches. But to count as hyperbolic it has to be larger in size than ε₂ in both, and no such range is 0.05 eV wide. Within that stretch it comes nearest at 5.00 eV, where ε is −0.58 + 9.4i along b and 0.29 + 9.7i at 33° from c."]}, "run_times": {"this_property": ["r²SCAN+rVV10 single point with independent-particle optics (8 atoms, 250 k-points, 138 bands, k·p interpolation between the k-points): 43 s on 16 vCPUs (AMD EPYC)."]}}